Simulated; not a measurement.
{"formula": "LaNiZnAl", "space_group": "R3m", "property": "plasma frequency and Fermi velocity", "method": {"name": "r²SCAN", "program": "The DFT code and BoltzTraP2 26.3.1", "known_error": "In our tests on 28 metals, its plasma frequencies missed the measured ones by 13% in the median and were mostly too high, most of all in the magnets Fe and FeSn, at 1.7 and 2.6 times the measured."}, "notes": ["BoltzTraP2 interpolated the bands from 264 irreducible k-points. The sums over the Fermi surface are at 300 K, without spin–orbit coupling. The plasma frequency is Drude's, unscreened. All electrons are taken to have one mean free path λ, which isn't calculated. Correlations that make electrons heavier are left out."], "values": {"plasma_frequency_eV": 3.91, "rms_fermi_velocity_1e5_m_per_s": 3.74, "resistivity_times_mean_free_path_1e-16_ohm_m2": 14.6, "lowest_plasma_frequency_eV": 3.02, "highest_plasma_frequency_eV": 4.28, "resistivity_times_mean_free_path_along_best_axis_1e-16_ohm_m2": 13.4, "resistivity_times_mean_free_path_along_worst_axis_1e-16_ohm_m2": 17.7}, "structure": {"cell": {"a": 4.275, "c": 15.213}, "sites": [["La", "3a", 0, 0, 0], ["Ni", "3a", 0, 0, 0.1839], ["Zn", "3a", 0, 0, 0.799], ["Al", "3a", 0, 0, 0.5169]], "relaxed_in": "r²SCAN", "starting_structure": "a calculated one from the Alexandria database"}, "ground_state": {"method": "r²SCAN", "program": "dft", "energy_above_hull_meV_per_atom": 80, "magnetic_order": "none"}, "notes_on_the_results": {"notes": ["The plasma frequency is 4.28 eV in the ab plane and 3.02 along c, with a root mean square of 3.91. On their own k-mesh, these sums have 0.84 states per eV and atom at the Fermi level.", "The resistivity times λ is 13.4 × 10⁻¹⁶ Ω m² in the ab plane and 17.7 along c, with a harmonic mean of 14.6."]}, "run_times": {"this_property": ["r²SCAN single point with band energies, 3 runs (4 atoms, 675 k-points): from 10 s (bands at 264 k-points) to 39 s (bands at 320 k-points) on 4 vCPUs, summing to 63 s.", "BoltzTraP2, band interpolation and Boltzmann transport, 2 runs (4 atoms, 3 bands): 9 s (133 irreducible k-points) and 9 s (264 irreducible k-points) on 4 vCPUs (AMD EPYC).", "Together these used 5.4 vCPU-minutes."]}}